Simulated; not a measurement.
{"formula": "AmTa2O7", "space_group": "C2/m", "property": "magnetic ground state among collinear orders", "method": {"name": "r²SCAN", "program": "dft", "known_error": "On compounds of Ce, Yb and the actinides in our tests, it told rightly whether a magnet has a net moment or is an antiferromagnet in 29 of 41, and gave moments to 30 of 43 that have no magnetic order."}, "notes": ["The moments are spins alone, and a site's is that within a sphere whose radius is about 0.4 of its atom's shortest bond.", "A label such as O3 counts that element's sites, in the structure's order.", "The values with spin–orbit coupling rest on a further run, with no atom moved and the spins started along c. All the others leave it out.", "Nearly all the compounds of Am from which the hull is built are copies of like elements' compounds, so a missing competing phase is likelier than usual.", "A partly filled 5f shell has several states in r²SCAN, and a calculation can end in one that is up to 0.1 eV per atom above the lowest, with another gap and another ranking of the magnetic orders. In our tests against measurement, r²SCAN bound trivalent americium too weakly, by about 0.8 eV for each Am atom, and tetravalent by 0.4. So it can make americium divalent where it really isn't.", "The moments on americium are the spins alone, without the orbital moment, which opposes the spin and is usually as large or larger. The real moments on americium, and their order, may be quite different, or they may vanish.", "r²SCAN puts the filled 5f levels of americium too high and the empty ones too low, so the real gap may be much wider than r²SCAN's, as it was by 1.5 to 2 eV in our tests of three dioxides."], "caution": "Some of these results are doubtful; see the notes after them.", "structure": {"cell": {"a": 15.692, "b": 3.809, "c": 8.177, "beta": 96.82}, "sites": [["Am", "4i", 0.1935, 0, 0.1711], ["Ta", "4i", 0.3927, 0, 0.524], ["Ta", "4i", 0.4286, 0, 0.1286], ["O", "4i", 0.0918, 0, 0.8911], ["O", "4i", 0.1077, 0, 0.4233], ["O", "4i", 0.3005, 0, 0.6671], ["O", "4i", 0.3035, 0, 0.9888], ["O", "4i", 0.3331, 0, 0.3068], ["O", "4i", 0.4446, 0, 0.8869], ["O", "4i", 0.4851, 0, 0.3599]], "relaxed_in": "r²SCAN", "starting_structure": "a guess, made by putting other elements into another crystal's structure, with its cell estimated from like compounds, by learned potentials and a fit to DFT's volumes"}, "values": {"magnetic_order": "ferromagnetic", "kind_of_order_is_decided_in_this_method": false, "net_moment_μB_per_formula_unit": 5.0, "magnetisation_T": 0.48, "site_moments_μB": {"Am": 4.85, "O3": -0.11, "O4": -0.15}, "with_spin_orbit": {"sizes_of_spin_moments_μB": {"Am": 4.62, "O": {"from": 0.0, "to": 0.12}}, "net_spin_moment_μB_per_formula_unit": 4.83}, "without_it_on_the_same_k_points": {"sizes_of_spin_moments_μB": {"Am": 4.85, "O": {"from": 0.0, "to": 0.15}}, "net_spin_moment_μB_per_formula_unit": 5.0}, "list_of_orders": [{"order": "parallel spins", "energy_meV_per_magnetic_atom": 0}, {"order": "spins opposed in none of the Am–Am pairs at 3.81 Å, none at 3.97 Å, all at 5.78 Å and none at 6.38 Å", "energy_meV_per_magnetic_atom": 0.2}, {"order": "spins opposed in none of the Am–Am pairs at 3.81 Å, none at 3.97 Å, none at 5.78 Å and all at 6.38 Å", "energy_meV_per_magnetic_atom": 0.9}, {"order": "spins opposed in none of the Am–Am pairs at 3.81 Å, none at 3.97 Å, all at 5.78 Å and all at 6.38 Å", "energy_meV_per_magnetic_atom": 1.1}, {"order": "spins opposed in all of the Am–Am pairs at 3.81 Å, half at 3.97 Å, half at 5.78 Å and all at 6.38 Å", "energy_meV_per_magnetic_atom": 30}]}, "ground_state": {"method": "r²SCAN", "program": "dft", "energy_above_hull_meV_per_atom": 22}, "notes_on_the_results": {"notes": ["By their coarse meshes of k-points, the list's energies can be several meV off.", "The magnetic order is undecided, since the lowest states are too close to rank with confidence. One of them has opposed spins and no net moment, and the values are for another.", "This is the lowest state found from 11 collinear starts. The list's distances and energies, per Am, are from rougher runs with fewer k-points, on the structure relaxed from parallel spins. With the full k-points, and relaxed only where that promised a gain, the best other state lies 0.2 meV per Am higher. In the rougher runs, an opposed order at +1.1 meV per Am has a gap in r²SCAN that is 0.07 eV wider than parallel spins'. The list leaves out further states, from +4.5 up."]}}